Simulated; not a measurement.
{"step": "SiF2CH3* → SiFCH3* + F*", "face": "Mo₃Si(110)", "about": "Part of a network of reactions for the thermal atomic layer deposition of Mo3Si on itself. The slab was cut from the crystal at rev-vdW-DF2's lattice (a = 4.891 Å), and is 6.7 Å thick, with its lowest 44% of atoms held and Si outermost. In rev-vdW-DF2 it had the lowest surface energy of 15 endings of 5 low-index faces that aren't polar, each in its smallest cell, at chemical potentials midway between those of the film's equilibria with its two neighbouring solids. In rev-vdW-DF2's tests of this slab with Cl, CO and an adatom, a finer k-mesh than the energies' moved an energy of adsorption by up to 0.008 eV (0.5%), a wider cell (where the site was the same) by 0.005 eV (0.3%), and more held layers by 0.05 eV (3.1%), where the percentages are of those energies' mean size.", "method": "Plane-wave PAW DFT in our DFT code. rev-vdW-DF2 made the structures and vibrations, from starts that learned potentials proposed, and r²SCAN+rVV10, optB88-vdW and RPBE are single points on those structures. optB88-vdW is close kin to rev-vdW-DF2, so their agreement shows little, and RPBE has no dispersion, so it binds large fragments too weakly. A star marks what is adsorbed. Each fragment is alone in its cell on a clean face, where a film that grows is crowded and rough. Energies are electronic, with no zero-point energy unless they say so. The slab is Mo48Si24, with its lowest 32 atoms held, in a cell of 1.35 nm² by 25 Å, with a dipole correction. Its k-mesh is 2×2 shifted for structures and 3×3 shifted for energies, which are extrapolated from a Gaussian smearing of 0.2 eV. Each energy had a search for lower electronic states. rev-vdW-DF2's also tested for a magnet, and the other methods have spin only where it found one. Wavenumbers are with the slab held still, so by the reduced mass the stretch of a bond to one of its atoms is too low, by up to about half where that atom is much the lighter. Reactants and products are each at their lowest found, and apart, from runs that aren't among those timed here. Atoms count as bonded within 1.22 times the sum of their covalent radii plus 0.1 Å, and hollows of different stacking aren't told apart.", "search": "The learned potential PET-MAD began 18 scans and 40 guesses with the bonds half made, and refined the lowest, which it also tried at 24 other places. Another learned potential climbed from 32 copies of the lowest tops. DFT tried 4 of the lowest paths, and a lower one may exist. Moves between sites and conformers are taken to be faster than the step. One calculator jumped between all these structures, which is the likely cause of any warning on its trajectory's energy.", "known_errors": ["Against 15 barriers of small molecules on Ru, Rh, Ir and NiAl, derived from measurements (three are those of functionals that match molecular beams, one of them RPBE), the mean absolute error was 0.41 eV (46% of the mean size) in rev-vdW-DF2, 0.50 (55%) in r²SCAN+rVV10, 0.35 (39%) in optB88-vdW and 0.16 (18%) in RPBE. On average rev-vdW-DF2 put the 7 from the gas 0.56 eV (77%) too low, the 5 splittings on the surface 0.29 eV (31%) too low and the 3 recombinations 0.28 eV (22%) too high. In rev-vdW-DF2, 29 differences between them of over 0.2 eV (0.87 on average) were 58% off, and 86% had the right sign. So rev-vdW-DF2 missed our pass mark (0.2 eV and 25%, with differences under 50% off and 85% right in sign). RPBE met it. Trends between faces are barely tested. No measured case had a halogen, a precursor or a large ligand, or was on Mo or a silicide.", "A random 162 steps were searched again on PET-MAD alone, about three times as hard and from another seed. In rev-vdW-DF2 its top was over 0.1 eV lower (about 14% of a typical barrier) in 24, and that much higher in 11. Only 10 of the lower ones were converged saddles that lead to the products, and those were at most 0.5 eV lower.", "As a test of the program alone, VASP made r²SCAN+rVV10 single points on the same structures for 1099 steps of smaller fragments without spin. Its barriers differed from our DFT code's by a mean 0.004 eV (0.6% of their mean size), and by at most 0.03."], "outcome": "The top is a saddle that was converged on DFT's forces, with a negative curvature along its mode. DFT relaxations from its two sides gave the structures before and after it. Those could stop at 0.05 eV/Å, so either may be a shelf and no true minimum.", "top_above_the_reactants_eV": {"rev-vdW-DF2": 0.32, "r²SCAN+rVV10": 0.39, "optB88-vdW": 0.36, "RPBE": 0.36, "range": "0.07 eV, 20% of their mean size (0.07 eV without RPBE)"}, "reaction_energy_eV": {"rev-vdW-DF2": 0.16, "r²SCAN+rVV10": 0.2, "optB88-vdW": 0.21, "RPBE": 0.11, "range": "0.10 eV, 59% of their mean size (0.05 eV without RPBE)", "signs": "agree"}, "rates": {"about": "By transition-state theory, at kT/h over the highest in free energy of the top and the two sides, with no tunnelling, diffusion or count of equivalent paths. Where two fragments meet, a constant is per site, and is to be multiplied by both coverages. The adsorbate's atoms vibrate harmonically on a rigid slab, with imaginary modes and those under 50 cm⁻¹ raised to that, which understates the entropy of what is loosely bound.", "°C": [200, 300, 400], "forward": {"rev-vdW-DF2_zero_point_change_to_the_top_eV": -0.03, "rev-vdW-DF2_prefactor_over_the_top_at_300_°C_per_s": "4.6e+12", "log10_rate_constant_per_s": {"rev-vdW-DF2": [9.6, 10.2, 10.6], "r²SCAN+rVV10": [8.8, 9.5, 10.0], "optB88-vdW": [9.1, 9.8, 10.2], "RPBE": [9.1, 9.8, 10.2], "range": [0.8, 0.7, 0.6], "range_without_RPBE": [0.8, 0.7, 0.6]}}, "backward": {"rev-vdW-DF2_zero_point_change_to_the_top_eV": -0.01, "rev-vdW-DF2_prefactor_over_the_top_at_300_°C_per_s": "4.9e+12", "log10_rate_constant_per_s": {"rev-vdW-DF2": [11.1, 11.4, 11.6], "r²SCAN+rVV10": [10.7, 11.1, 11.3], "optB88-vdW": [11.2, 11.4, 11.6], "RPBE": [10.1, 10.6, 10.9], "range": [1.1, 0.8, 0.7], "range_without_RPBE": [0.5, 0.3, 0.3]}}}, "in_rev-vdW-DF2": {"apart": {"SiF2CH3*": "Si to 1 Mo", "SiFCH3*": "Si to 1 Mo and 1 Si", "F*": "F to 1 Si"}, "along_the_path": {"before": {"eV_against_the_top_on_the_structures_mesh": -0.31, "parting_Si5–F7_Å": 1.63, "bonded": "Si to 1 Mo"}, "top": {"eV_against_the_top_on_the_structures_mesh": 0.0, "parting_Si5–F7_Å": 2.66, "bonded": "Si to 1 Mo; F to 1 Si"}, "after": {"eV_against_the_top_on_the_structures_mesh": -0.06, "parting_Si5–F7_Å": 3.35, "bonded": "Si to 1 Mo and 1 Si; F to 1 Si"}}, "at_the_top": {"bonds_to_the_slab_Å": {"Si5–Mo(s)": [2.42], "F7–Si(s)": [1.68]}, "own_bonds_Å": {"C1–H2": 1.1, "C1–H3": 1.1, "C1–H4": 1.1, "C1–Si5": 1.86, "Si5–F6": 1.62}, "bader_charge_e": -0.72, "bader_charges_e": {"C1": -0.74, "H2": 0.03, "H3": 0.02, "H4": 0.05, "Si5": 1.66, "F6": -0.86, "F7": -0.89}, "work_function_eV": {"clean": 4.7, "with_it": 4.75}, "d_band_centre_of_the_bonded_atoms_when_clean_eV": -0.28, "largest_move_of_a_slab_atom_Å": 0.17, "wavenumbers_cm-1": "45i 51 56 88 115 133 165 193 224 324 526 690 709 754 831 1218 1381 1386 2939 3015 3031", "structure_Å": "C1 0.00 0.00 2.97; H2 -0.84 0.47 3.52; H3 0.53 0.77 2.40; H4 0.69 -0.44 3.71; Si5 -0.67 -1.34 1.87; F6 -1.30 -2.39 2.93; F7 1.83 -2.25 1.80; Mo(s) -0.83 -1.62 -0.53; Si(s) 1.53 -2.47 0.16"}}, "run_times": ["a search for a fragment's poses with the learned potential PET-MAD (79 atoms): 571 s on 16 vCPUs (AMD EPYC).", "a search for a step's saddles with the learned potential PET-MAD (79 atoms): 857 s on 16 vCPUs (Intel Xeon).", "rev-vdW-DF2 search for a saddle and its ends in our DFT code, with the learned potential PET-MAD choosing the steps, 2 runs (79 atoms): 739 to 1,093 s each on 16 vCPUs (AMD EPYC).", "rev-vdW-DF2 relaxation of a slab in our DFT code (72 atoms): 31 s on 16 vCPUs (AMD EPYC).", "rev-vdW-DF2 single point on a slab in our DFT code, with a search for lower electronic states, 3 runs (72 to 79 atoms): 15 to 377 s each on 16 vCPUs (AMD EPYC).", "r²SCAN+rVV10 single point on a slab in our DFT code, with a search for lower electronic states, 2 runs (72 to 79 atoms): 108 to 273 s each on 16 vCPUs (AMD EPYC).", "optB88-vdW single point on a slab in our DFT code, with a search for lower electronic states, 2 runs (72 to 79 atoms): 43 to 72 s each on 16 vCPUs (AMD EPYC).", "RPBE single point on a slab in our DFT code, with a search for lower electronic states, 2 runs (72 to 79 atoms): 35 to 56 s each on 16 vCPUs (AMD EPYC).", "searches for saddles and their ends with a learned potential, and not DFT (79 atoms): 28 s on one shared H100.", "rev-vdW-DF2 force constants of an adsorbate by finite differences in our DFT code, 2 runs (79 atoms): 358 to 518 s each on 16 vCPUs (AMD EPYC)."]}